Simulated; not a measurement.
{"formula": "Ag2Cr2O7", "space_group": "C2/m", "property": "effective masses", "method": {"name": "r²SCAN without spin–orbit coupling or phonons, as the bare bands' conductivity masses, averaged over each edge's carriers at 300 K", "program": "The DFT code and BoltzTraP2 26.3.1", "known_error": "We have no test on the edges of a gap that may lie between d levels, whose masses depend strongly on the functional."}, "notes": ["A carrier's mass is the harmonic mean over directions.", "The distance to the next band is the least at one k-point, among the states within 0.1 eV of the edge.", "Coordinates of k are in the reciprocal axes of the conventional cell.", "The remaining notes are on the crystal's structure and ground state.", "The gap in r²SCAN is typically 20 to 30% too narrow, by our tests."], "caution": "Some of these results are doubtful; see the notes after them.", "structure": {"cell": {"a": 7.335, "b": 9.064, "c": 4.885, "beta": 103.07}, "sites": [["Ag", "4g", 0, 0.3042, 0], ["Cr", "4i", 0.2157, 0, 0.4097], ["O", "2c", 0, 0, 0.5], ["O", "4i", 0.3776, 0, 0.6987], ["O", "8j", 0.23, 0.147, 0.2245]], "relaxed_in": "r²SCAN", "starting_structure": "a calculated one from the Alexandria database"}, "values": {"electron_mass_mₑ": 2.3, "electron_masses_by_direction_mₑ": {"at 7° from [10−1]": 1.3, "at 22° from the normal to the ab plane": 2.9, "along b": 4.8}, "electron_density_of_states_mass_mₑ": 4.6, "effective_density_of_conduction_states_at_300_K_per_cm3": 2.5e+20, "conduction_bottom_at": "near k = (0.5, 0, −0.21)", "distance_to_the_next_conduction_band_eV": 0.16, "hole_mass_mₑ": 1.9, "hole_masses_by_direction_mₑ": {"at 24° from the normal to the ab plane": 0.83, "along b": 3.9, "at 5° from [10−1]": 8.9}, "hole_density_of_states_mass_mₑ": 5.7, "effective_density_of_valence_states_at_300_K_per_cm3": 3.4e+20, "valence_top_at": "zone-boundary point k = (0, 0, 0.5)", "distance_to_the_next_valence_band_eV": 0.41}, "ground_state": {"method": "r²SCAN", "program": "dft", "energy_above_hull_meV_per_atom": 0, "magnetic_order": "none"}, "notes_on_the_results": {"notes": ["The gap of these bands, 1.12 eV, is well under HSE06's with spin–orbit coupling, 1.98, but HSE06 can overstate the gaps of such compounds, so either may be the nearer."]}, "run_times": {"this_property": ["r²SCAN single point with band energies, 2 runs (11 atoms, 60 k-points): 6 s (bands at 1 k-point) and 13 s (bands at 116 k-points) on 4 vCPUs.", "r²SCAN single point with band energies, 4 runs (11 atoms, 60 k-points): from 9 s (bands at 271 k-points) to 13 s (bands at 320 k-points) on 16 vCPUs (AMD EPYC), summing to 47 s.", "BoltzTraP2, band interpolation and Boltzmann transport (11 atoms, 5 bands, 641 irreducible k-points): 12 s on 4 vCPUs (AMD EPYC).", "Together these used 15 vCPU-minutes."]}}